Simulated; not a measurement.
{"material": "amorphous SiO₂/largely crystalline HfO₂ with an oxide layer of 75% V and 25% Dy", "family": "dipole layers between amorphous silica and largely crystalline hafnia", "design": {"dopant": "V", "codopant": "Dy", "share": 25}, "added_cations_1e14_per_cm2": {"Dy": 1.81, "V": 5.44}, "method": "Learned potentials made this structure. NEP89 quenched the two films, and PET-MAD relaxed them, and then, with every mass set to 25 u, melted the middle of the stack at 5000 K, held it at 3200 K for 4.5 ps, cooled it to 1400 K in 9 ps and then to 100 K, and relaxed it. r²SCAN in our DFT code at 500 eV (PAW, Γ point, dipole correction) then relaxed it for up to 12 steps, towards 0.12 eV/Å. Atoms tagged 0 stayed where the potentials put them, and those tagged 2 moved as one body. The undoped stacks' and crystalline oxides' values were calculated beforehand in our DFT code, with the same PAW files. A threshold shift is the vacuum step of a blank, which is the same stack with a layer of HfO₂, less this stack's. The learned potential is poor for open 4f shells, so it melted Y in place of Dy, and only the DFT relaxation tells the two apart. There Dy is trivalent, with its 4f electrons held in the core, so their levels are left out of the gap.", "check_against_measurements": "This method missed its check: for six elements, differences between mean shifts were 0.32 V off, where 0.25 was allowed and predicting no change gives 0.44. That supports a large change's direction, and not its size. The other quantities are unchecked. Measured with Dy alone, in other stacks: about −0.25 V from a 1 nm cap, of which an unknown share reached the interface (Van Elshocht et al., Journal of Vacuum Science and Technology B 27, 209, 2009). No measured shift was compared for V.", "limits": "There is no silicon channel, gate metal or fixed charge, and the layer was put at the interface by hand. The potentials have no explicit long-range electrostatics. PET-MAD's energies favour large dipoles more than r²SCAN's do, so it probably exaggerates differences between layers. The slab's free faces can set its gap. The melt's height is fixed by an assumed volume for each oxide, which the added thickness mostly repeats.", "note": "This is one small glass. Its step scatters from glass to glass by 0.6 to 1.2 V, depending on the layer, so only the mean of many is a prediction. A state's shares are as our DFT code divides it among the atoms, and another division would give other shares.", "caution": "Some of these results are doubtful; see the notes after them.", "zero_of_the_shifts": "The blank only adds HfO₂ to HfO₂, which should shift nothing, yet its vacuum step lies 0.26 ± 0.05 V from that of the stack with no layer, for an unknown cause. So the zero of these shifts is unsure by about that much, and those from the blank were mostly more negative than the measured ones. This layer's mean shift is negative from the blank and positive from the stack with no layer, so the calculation doesn't show which way it moves a threshold.", "threshold_shift_of_all_cells_V": {"mean": -0.246, "standard_error": 0.07, "cells": 124, "mean_from_the_stack_with_no_layer": 0.017}, "r2SCAN": {"vacuum_step_hafnia_less_silica_eV": -0.993, "slab_gap_eV": 1.936, "highest_filled_state_shares": {"O": 0.95, "Si": 0.0, "Hf": 0.05, "V": 0.0, "Dy": 0.0}, "lowest_empty_state_shares": {"O": 0.26, "Si": 0.0, "Hf": 0.03, "V": 0.71, "Dy": 0.01}, "threshold_shift_V": -0.532, "largest_force_left_eV_per_angstrom": 0.093, "dopants": {"Dy": {"effective_coordination_number": 5.65, "oxygen_bond_angstrom": 2.246, "share_of_its_oxygens_on_Si": 0.15, "share_of_its_oxygens_on_Hf": 0.62}, "V": {"effective_coordination_number": 3.92, "oxygen_bond_angstrom": 1.726, "share_of_its_oxygens_on_Si": 0.16, "share_of_its_oxygens_on_Hf": 0.72}}, "Si_O_Si_bridges": 45, "oxygens_on_one_Si": 6, "O_O_bonds": 0}, "structure_from_the_learned_potentials": {"cell_angstrom": [10.5, 10.5, 30.0], "elements": "O Si Si O O O Si O O O O Si O Si Si O Si Si O O O Si Si O O O O O O O O O Si O O O Si Si O O O Si O O O O Si O Si O Si O O O O Si O O Si Si O O Si Si O O Si O Si O O O Hf O O Hf O O Hf O O O Hf Hf Hf O O Hf O O Hf O O Hf O O O Hf O O O O O O Hf Hf O O O O O O O O O O O Hf Hf O O O O O O Hf Hf O O Hf O O Hf Hf Hf O O O O Hf O Hf Hf Hf O O V O O O V O O O O Dy O O O O V V O O V Dy O V O O", "tags": "11011110011110101111101110110111100101000000001100000110011111001001000012212211222112212211122211111112211121121222122111212212221122222111122111111111111111111111111111", "positions_angstrom": [[1.821, 2.825, 9.677], [2.019, 8.328, 9.479], [0.545, 3.571, 8.93], [10.413, 0.316, 13.143], [10.161, 4.215, 10.144], [7.871, 10.179, 12.468], [5.514, 4.056, 11.612], [4.433, 6.752, 5.343], [5.133, 9.379, 5.839], [8.018, 9.278, 10.046], [4.875, 5.57, 9.547], [9.568, 5.519, 10.9], [7.376, 6.656, 14.119], [8.955, 9.348, 6.979], [7.091, 2.37, 13.8], [5.259, 4.156, 5.399], [0.401, 7.747, 12.016], [7.983, 8.816, 11.59], [1.176, 8.086, 13.362], [4.496, 2.096, 9.407], [8.46, 2.072, 12.985], [8.358, 6.497, 8.233], [3.772, 10.201, 11.158], [5.683, 5.502, 12.336], [3.953, 3.653, 11.316], [4.256, 7.725, 7.78], [8.961, 6.494, 9.729], [8.327, 5.387, 11.966], [6.817, 6.023, 8.156], [6.09, 3.047, 12.749], [9.346, 8.173, 12.15], [6.85, 7.701, 11.782], [5.662, 0.944, 9.403], [9.848, 2.943, 7.955], [9.446, 10.3, 8.193], [3.71, 9.431, 12.53], [4.066, 5.213, 5.777], [3.253, 2.465, 10.408], [5.896, 3.523, 7.809], [5.955, 1.586, 5.883], [10.474, 4.151, 5.666], [6.244, 3.152, 6.263], [1.408, 8.662, 8.016], [2.59, 8.597, 5.776], [10.284, 9.016, 6.054], [8.441, 7.936, 7.553], [7.084, 6.288, 12.546], [9.487, 0.873, 10.726], [6.064, 0.06, 6.497], [7.864, 3.404, 6.076], [1.165, 8.214, 6.483], [2.559, 4.74, 5.329], [1.379, 4.453, 7.832], [7.286, 1.225, 9.378], [2.982, 1.138, 11.292], [1.242, 4.994, 6.281], [0.971, 6.608, 6.312], [2.564, 6.774, 9.417], [9.084, 0.76, 12.304], [8.578, 0.22, 9.526], [5.319, 0.03, 10.695], [6.533, 3.998, 10.287], [9.262, 3.897, 6.741], [3.867, 6.323, 8.57], [3.162, 9.386, 9.881], [5.434, 0.229, 7.997], [4.122, 8.143, 6.182], [0.914, 8.441, 10.643], [6.134, 4.733, 8.87], [9.126, 5.378, 7.383], [7.634, 10.082, 6.34], [3.843, 5.244, 7.376], [0.256, 2.198, 19.05], [5.555, 7.635, 22.854], [5.553, 10.358, 22.661], [2.682, 9.887, 17.735], [9.054, 7.634, 22.853], [7.306, 5.148, 24.616], [0.222, 7.308, 19.225], [9.249, 7.679, 17.688], [9.057, 10.358, 22.661], [0.304, 2.708, 24.666], [9.054, 3.855, 24.242], [5.574, 4.766, 20.596], [9.127, 10.382, 20.494], [3.803, 5.149, 24.616], [9.052, 2.384, 22.853], [7.343, 7.326, 19.02], [3.803, 7.957, 24.668], [7.304, 2.707, 24.671], [5.558, 10.416, 20.383], [0.432, 6.139, 21.008], [2.238, 6.502, 19.197], [9.056, 9.104, 24.244], [0.305, 7.957, 24.667], [0.305, 10.399, 24.618], [7.26, 0.807, 20.947], [2.162, 4.998, 20.619], [6.725, 0.388, 16.887], [1.151, 8.548, 17.692], [7.839, 9.26, 19.229], [7.453, 3.854, 20.669], [9.763, 3.192, 17.316], [0.303, 5.149, 24.616], [2.055, 3.854, 24.242], [10.377, 7.074, 16.073], [9.488, 0.703, 18.622], [6.182, 1.15, 14.433], [7.304, 10.397, 24.618], [3.91, 6.259, 21.022], [5.25, 3.372, 19.02], [9.056, 5.108, 22.658], [0.72, 5.899, 17.51], [2.055, 10.357, 22.661], [5.555, 5.109, 22.66], [5.555, 2.384, 22.855], [8.959, 6.042, 19.388], [5.555, 3.855, 24.243], [7.304, 6.52, 23.142], [5.136, 8.076, 14.753], [7.182, 6.328, 20.991], [10.264, 8.788, 20.361], [2.055, 2.383, 22.853], [3.145, 9.234, 19.556], [3.804, 2.708, 24.669], [3.804, 1.268, 23.144], [5.378, 4.355, 17.267], [7.305, 7.956, 24.67], [2.053, 5.108, 22.659], [2.054, 9.104, 24.243], [3.368, 4.95, 17.215], [3.665, 7.69, 17.402], [0.303, 6.519, 23.141], [5.555, 9.105, 24.244], [0.303, 1.269, 23.143], [2.054, 7.635, 22.851], [3.804, 10.398, 24.619], [0.1, 1.283, 20.866], [4.005, 1.088, 21.052], [3.61, 2.211, 19.49], [9.755, 0.815, 15.757], [7.303, 1.269, 23.144], [3.804, 6.52, 23.142], [4.055, 7.53, 19.425], [4.723, 0.663, 18.687], [7.433, 4.545, 17.401], [5.431, 0.939, 16.028], [4.082, 10.337, 16.107], [1.932, 6.881, 15.581], [9.618, 8.825, 15.298], [8.655, 4.012, 16.354], [0.321, 6.144, 11.706], [1.623, 10.093, 15.471], [9.382, 5.401, 15.627], [7.678, 3.214, 15.093], [3.042, 8.709, 14.328], [6.816, 7.673, 16.95], [1.895, 3.468, 19.346], [5.578, 5.983, 18.856], [5.426, 5.586, 15.654], [8.806, 4.865, 20.75], [6.22, 7.052, 15.419], [5.0, 2.573, 16.422], [3.807, 3.766, 20.947], [0.053, 10.251, 14.814], [8.593, 9.83, 17.185], [1.974, 1.147, 18.41], [2.444, 6.359, 17.171], [9.961, 3.784, 20.218], [5.718, 8.423, 20.023]]}, "structure_after_r2SCAN": {"cell_angstrom": [10.5, 10.5, 30.0], "elements": "O Si Si O O O Si O O O O Si O Si Si O Si Si O O O Si Si O O O O O O O O O Si O O O Si Si O O O Si O O O O Si O Si O Si O O O O Si O O Si Si O O Si Si O O Si O Si O O O Hf O O Hf O O Hf O O O Hf Hf Hf O O Hf O O Hf O O Hf O O O Hf O O O O O O Hf Hf O O O O O O O O O O O Hf Hf O O O O O O Hf Hf O O Hf O O Hf Hf Hf O O O O Hf O Hf Hf Hf O O V O O O V O O O O Dy O O O O V V O O V Dy O V O O", "tags": "11011110011110101111101110110111100101000000001100000110011111001001000012212211222112212211122211111112211121121222122111212212221122222111122111111111111111111111111111", "positions_angstrom": [[1.806, 2.798, 9.665], [2.027, 8.331, 9.468], [0.545, 3.571, 8.93], [10.381, 0.174, 13.087], [10.171, 4.2, 10.144], [7.822, 10.082, 12.438], [5.503, 3.978, 11.588], [4.433, 6.752, 5.343], [5.133, 9.379, 5.839], [7.946, 9.256, 9.994], [4.88, 5.577, 9.548], [9.586, 5.508, 10.879], [7.426, 6.56, 14.072], [8.955, 9.348, 6.979], [6.978, 2.163, 13.732], [5.259, 4.156, 5.399], [0.361, 7.75, 11.957], [7.918, 8.746, 11.522], [1.072, 8.134, 13.327], [4.479, 2.075, 9.404], [8.411, 1.947, 13.002], [8.358, 6.497, 8.233], [3.76, 10.193, 11.159], [5.716, 5.384, 12.368], [3.928, 3.648, 11.288], [4.256, 7.725, 7.78], [8.981, 6.492, 9.719], [8.352, 5.323, 11.929], [6.817, 6.023, 8.156], [6.031, 2.879, 12.656], [9.293, 8.107, 12.051], [6.816, 7.599, 11.722], [5.651, 0.932, 9.408], [9.848, 2.943, 7.955], [9.446, 10.3, 8.193], [3.669, 9.396, 12.516], [4.066, 5.213, 5.777], [3.232, 2.447, 10.399], [5.896, 3.523, 7.809], [5.955, 1.586, 5.883], [10.474, 4.151, 5.666], [6.244, 3.152, 6.263], [1.408, 8.662, 8.016], [2.59, 8.597, 5.776], [10.284, 9.016, 6.054], [8.441, 7.936, 7.553], [7.104, 6.203, 12.504], [9.452, 0.813, 10.723], [6.064, 0.06, 6.497], [7.864, 3.404, 6.076], [1.165, 8.214, 6.483], [2.559, 4.74, 5.329], [1.379, 4.453, 7.832], [7.273, 1.224, 9.375], [2.974, 1.127, 11.297], [1.242, 4.994, 6.281], [0.971, 6.608, 6.312], [2.568, 6.776, 9.422], [9.048, 0.657, 12.294], [8.546, 0.198, 9.509], [5.311, 0.022, 10.704], [6.525, 3.971, 10.271], [9.262, 3.897, 6.741], [3.867, 6.323, 8.57], [3.167, 9.387, 9.87], [5.434, 0.229, 7.997], [4.122, 8.143, 6.182], [0.904, 8.457, 10.613], [6.134, 4.733, 8.87], [9.126, 5.378, 7.383], [7.634, 10.082, 6.34], [3.843, 5.244, 7.376], [0.176, 1.81, 18.898], [5.472, 7.233, 22.682], [5.47, 9.956, 22.488], [2.58, 9.527, 17.568], [8.971, 7.233, 22.68], [7.223, 4.747, 24.443], [0.143, 6.911, 19.063], [9.163, 7.29, 17.522], [8.974, 9.956, 22.489], [0.22, 2.306, 24.493], [8.971, 3.454, 24.07], [5.479, 4.422, 20.419], [9.057, 9.993, 20.325], [3.72, 4.747, 24.443], [8.969, 1.982, 22.68], [7.271, 6.958, 18.866], [3.72, 7.555, 24.495], [7.221, 2.305, 24.498], [5.473, 10.054, 20.218], [0.365, 5.728, 20.822], [2.18, 6.143, 19.0], [8.972, 8.703, 24.072], [0.222, 7.555, 24.494], [0.222, 9.998, 24.445], [7.186, 0.418, 20.783], [2.107, 4.64, 20.448], [6.676, 0.157, 16.72], [1.067, 8.152, 17.502], [7.776, 8.885, 19.079], [7.325, 3.48, 20.522], [9.634, 2.855, 17.189], [0.22, 4.748, 24.443], [1.972, 3.453, 24.07], [10.295, 6.759, 15.913], [9.431, 0.307, 18.452], [6.063, 0.912, 14.286], [7.221, 9.996, 24.445], [3.838, 5.9, 20.836], [5.129, 3.097, 18.813], [8.973, 4.707, 22.486], [0.669, 5.545, 17.303], [1.972, 9.956, 22.488], [5.472, 4.707, 22.487], [5.472, 1.982, 22.682], [8.89, 5.676, 19.246], [5.472, 3.454, 24.07], [7.221, 6.118, 22.969], [5.116, 7.872, 14.577], [7.098, 5.947, 20.816], [10.201, 8.398, 20.188], [1.972, 1.982, 22.68], [3.106, 8.906, 19.383], [3.721, 2.306, 24.496], [3.721, 0.867, 22.971], [5.324, 4.073, 17.078], [7.222, 7.555, 24.497], [1.97, 4.707, 22.487], [1.972, 8.703, 24.071], [3.31, 4.668, 16.964], [3.586, 7.401, 17.206], [0.22, 6.117, 22.969], [5.472, 8.704, 24.072], [0.22, 0.867, 22.97], [1.971, 7.234, 22.678], [3.721, 9.997, 24.446], [0.026, 0.907, 20.701], [3.919, 0.727, 20.874], [3.535, 1.857, 19.318], [9.664, 0.466, 15.646], [7.22, 0.868, 22.971], [3.721, 6.118, 22.969], [3.982, 7.186, 19.24], [4.701, 0.364, 18.527], [7.375, 4.348, 17.327], [5.345, 0.66, 15.893], [4.012, 10.024, 15.976], [1.85, 6.586, 15.371], [9.545, 8.52, 15.161], [8.555, 3.74, 16.264], [0.343, 6.141, 11.676], [1.561, 9.827, 15.442], [9.32, 5.059, 15.468], [7.457, 2.982, 15.078], [3.024, 8.527, 14.264], [6.739, 7.523, 16.822], [1.791, 3.114, 19.196], [5.488, 5.677, 18.655], [5.428, 5.384, 15.523], [8.696, 4.48, 20.589], [6.182, 6.872, 15.306], [4.871, 2.271, 16.28], [3.734, 3.393, 20.787], [0.013, 9.941, 14.703], [8.476, 9.464, 17.028], [1.908, 0.786, 18.27], [2.364, 6.056, 16.959], [9.802, 3.373, 20.033], [5.648, 8.062, 19.852]]}, "notes_on_the_results": {"known_limit": "Where our DFT code holds a lanthanide's 4f shell in the core, it uses pslibrary's PAW files with an added f projector. That projector was set by agreement with VASP, so a repeat in VASP isn't wholly independent. "}, "run_times": ["melt and quench of 2 cells with the learned potential PET-MAD, 64 runs (170 atoms): 2,067 to 5,485 s each on 4 vCPUs (AMD EPYC, Intel Xeon).", "r²SCAN relaxation in our DFT code, 127 runs (170 atoms): 118 to 1,572 s each on 16 vCPUs (AMD EPYC, Intel Xeon).", "HSE06 single point in our DFT code, 4 runs (170 atoms): 917 to 1,765 s each on 16 vCPUs (AMD EPYC, Intel Xeon)."]}